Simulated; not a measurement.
{"formula": "CoPd2Pt", "space_group": "P4mm", "property": "optical response and colour of a metal", "method": {"name": "r²SCAN", "program": "dft", "known_error": "In our tests on 21 metals, its reflectance near 633 nm missed the measured one by 4 percentage points in the median, but by 19 to 28 in copper, TiN and AuAl₂, and in an earlier test by 38 in VN."}, "notes": ["The spectrum is that of independent particles, without local fields or spin–orbit coupling. The free electrons' damping isn't calculated, but taken as 0.1 eV. The transitions between bands are smeared by 0.1 eV, and their lifetimes, which would smooth peaks and dips, are left out.", "A reflectance is a flat surface's at normal incidence, and the colour is that of its mirror reflection in daylight. They and ε are means over polarisations. The film is free-standing and has that mean ε, and the sunlight is AM1.5G. The sphere is far smaller than the wavelength, and a value for a range is a mean over photon energy.", "These are the figures of the magnetic order that is given, and can change much with that order. The plasma energy and colour can be far off if the moments are false.", "The lowest plasmon is taken as the first energy at which ε₁ rises through zero with an ε₂ under 2, or under 5 if that zero is sharp. The strongest peak of energy loss can lie far higher. Over 8 eV ε₁ often grazes zero, so the plasmon can be many eV wide, and another zero could have counted. Its energy hasn't been tested against measurement.", "The remaining notes are on the crystal's structure and ground state.", "r²SCAN puts the magnetic metals Cr, Fe and Co too low in energy beside many of their compounds, so one that has been made can seem unstable, most of all where that element is among its competing phases.", "r²SCAN can give a metal moments that are too large, or that the real one lacks, and can choose the wrong order."], "structure": {"cell": {"a": 2.713, "c": 7.678}, "sites": [["Co", "1a", 0, 0, 0], ["Pd", "1a", 0, 0, 0.4997], ["Pd", "1b", 0.5, 0.5, 0.2325], ["Pt", "1b", 0.5, 0.5, 0.7695]], "relaxed_in": "r²SCAN", "starting_structure": "a calculated one from the Alexandria database"}, "values": {"unscreened_plasma_energy_of_free_electrons_eV": 6.69, "least_unscreened_plasma_energy_over_polarisations_eV": 5.41, "polarisation_of_plasmon_and_onset": "across c", "lowest_plasmon_eV": 23.1, "interband_onset_eV": null, "reflectance_percent": {"450 nm": 66, "550 nm": 70, "633 nm": 72, "650 nm": 73}, "permittivity_at_633_nm": {"ε1": -17, "ε2": 22}, "interband_ε2": {"0.5 eV": 83, "0.75 eV": 58, "1 eV": 48, "1.25 eV": 43, "1.5 eV": 32, "2 eV": 21, "3 eV": 11, "5 eV": 5.1}, "plasmonic_quality_−ε1/ε2_at_633_nm": 0.79, "colour_CIELAB": {"L*": 87, "a*": 1, "b*": 3, "C*": 4}, "sunlight_absorbed_by_an_opaque_piece_percent": 26, "daylight_through_a_10_nm_film_percent": 20, "width_of_hyperbolic_range_eV": 0.0, "absorption_of_a_small_sphere_in_water_um2_per_um3": {"400 to 700 nm": 14, "700 to 1350 nm": 2.8}, "mean_interband_ε2_from_800_to_2500_nm": 50}, "ground_state": {"method": "r²SCAN", "program": "dft", "energy_above_hull_meV_per_atom": 5, "magnetic_order": "ferromagnetic"}, "notes_on_the_results": {"notes": ["The free electrons' plasma energy is 6.69 eV (7.3 across c and 5.4 along c). The plasmon is given for light polarised across c, where the crystal conducts best. That polarisation's ε₁ first rises through zero at 8.03 eV, but with an ε₂ of 2.5 that is too damped to count as a plasmon. With such a loss a zero counts only if its width is under a fifth of its energy, and this one's width is 4.27 eV. The lowest zero that is sharp, or has little loss, is the plasmon at 23.10 eV.", "For light polarised across c, the ε₂ of the transitions between bands is already over 1 at 0.3 eV, the lowest energy that is looked at, so no onset is given. A clear window, in which it stays under 1 just above the plasmon, is looked for only where the plasmon lies under 5 eV.", "The absorption of a small sphere of it in water has no strong, clear peak between 0.5 and 5 eV, but rises to 104 μm² per μm³ by 5 eV. The sphere's plasmon needs ε₁ near −3.5 and a small ε₂.", "From 7.65 eV to 8 eV, the highest that is looked at, ε₁ is negative for one polarisation and positive for another. But to count as hyperbolic it has to be larger in size than ε₂ in both, and no such range is 0.05 eV wide. Within that stretch it comes nearest at 7.84 eV, where ε is −0.17 + 2.6i across c and 0.18 + 2.6i along c."]}, "run_times": {"this_property": ["r²SCAN single point with independent-particle optics (4 atoms, 3,468 k-points, 1,734-point k-mesh for the optics, 78 bands, k·p interpolation between the k-points, spin-polarised): 3.1 min on 4 vCPUs (AMD EPYC)."]}}